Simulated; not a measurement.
{"formula": "CrCo5As", "space_group": "P4/mmm", "property": "orbital make-up of the electronic states", "method": {"name": "r²SCAN, with Löwdin's projections of the states", "program": "our DFT code", "known_error": "In our tests on 61 crystals, our DFT code and VASP agreed within 0.05 eV on a centre and 1 point on a share nine times in ten, but another choice of orbitals often changes a share by 10 to 60% of itself, and typically moves a centre by 0.1 eV, or by 0.3 for an early metal's d and 0.7 for a metal's p."}, "notes": ["Our DFT code projects the states on free atoms' orbitals, made orthogonal by Löwdin's method, and our own script averages over energy, so counts and shares are approximate.", "A shell's centre is the mean energy of the middle 80% of its filled states, over all its element's atoms, and its marks are the means around their 10% and 90% points. Its count includes its share of the bonds, so a formally empty shell has one too.", "Energies are from the Fermi level, and states are counted down to −12 eV, or −17 for Cr 3d, As 4s and As 4p. A shell may have gaps between its marks, so its centre is a mean and needn't be a level. Weight in a distant band can pull a mark far out, and the centre too.", "Densities of states are of both spins, and are converged to about 5%, except beside narrow peaks and in dips. Those at the Fermi level are averaged over about 0.1 eV, so beside a steep edge they take in its tail.", "The rest of the states lies in shells that aren't named, such as most elements' outer s, or in no orbital, as between the atoms. Most metals' empty p shells aren't projected on, so their neighbours' counts and shares take in part of that weight.", "The remaining notes are on the crystal's structure and ground state.", "r²SCAN puts the magnetic metals Cr, Fe and Co too low in energy beside many of their compounds, so one that has been made can seem unstable, most of all where that element is among its competing phases.", "r²SCAN can give a metal moments that are too large, or that the real one lacks, and can choose the wrong order."], "values": {"filled_shells": {"Cr 3d": {"electrons_per_atom": 5.0, "centre_eV": -2.91, "lower_mark_eV": -4.6, "upper_mark_eV": -0.9}, "Co 3d": {"electrons_per_atom": 7.8, "centre_eV": -2.38, "lower_mark_eV": -4.4, "upper_mark_eV": -0.7}, "As 4s": {"electrons_per_atom": 1.6, "centre_eV": -12.69, "lower_mark_eV": -13.6, "upper_mark_eV": -7.4}, "As 4p": {"electrons_per_atom": 3.9, "centre_eV": -5.09, "lower_mark_eV": -7.0, "upper_mark_eV": -1.9}}, "states_at_the_fermi_level_per_eV_per_atom": 0.8, "mean_states_per_eV_per_atom_in_ranges_from_the_fermi_level": {"−1.5 to 0 eV": 1.27, "−0.3 to 0 eV": 0.84, "0 to 0.3 eV": 0.6, "0 to 1.5 eV": 1.02}, "shares_at_the_fermi_level_percent": {"Co 3d": 89, "Cr 3d": 5, "As 4p": 1, "the rest": 4}, "states_at_the_fermi_level_per_eV_per_atom_of_its_element": {"Cr 3d": 0.29, "Co 3d": 1.0, "As 4s": 0.018, "As 4p": 0.071}}, "structure": {"cell": {"a": 3.612, "c": 6.419}, "sites": [["Cr", "1a", 0, 0, 0], ["Co", "1c", 0.5, 0.5, 0], ["Co", "4i", 0, 0.5, 0.2636], ["As", "1d", 0.5, 0.5, 0.5]], "relaxed_in": "r²SCAN", "starting_structure": "a calculated one from the Alexandria database"}, "ground_state": {"method": "r²SCAN", "program": "our DFT code", "energy_above_hull_meV_per_atom": 278, "magnetic_order": "antiferromagnetic"}, "notes_on_the_results": {"notes": ["Within 1.5 eV of the Fermi level the density of states, per eV and atom and averaged over about 0.1 eV, is highest (2.13) at −1.35 eV. Within 1.5 eV of the Fermi level it is lowest (0.51) at +0.15 eV."]}, "run_times": {"this_property": ["Our DFT code, r²SCAN single point with density of states (14 atoms, 300 k-points, 1,620-point k-mesh for the density of states, spin-polarised): 3.5 min on 16 vCPUs (Intel Xeon)."]}}